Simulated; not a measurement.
{"formula": "WNi3Rh", "space_group": "P2_1/m", "property": "orbital make-up of the electronic states", "method": {"name": "r²SCAN, with Löwdin's projections of the states", "program": "our DFT code", "known_error": "In our tests on 61 crystals, our DFT code and VASP agreed within 0.05 eV on a centre and 1 point on a share nine times in ten, but another choice of orbitals often changes a share by 10 to 60% of itself, and typically moves a centre by 0.1 eV, or by 0.3 for an early metal's d and 0.7 for a metal's p."}, "notes": ["Our DFT code projects the states on free atoms' orbitals, made orthogonal by Löwdin's method, and our own script averages over energy, so counts and shares are approximate.", "A shell's centre is the mean energy of the middle 80% of its filled states, over all its element's atoms, and its marks are the means around their 10% and 90% points. Its count includes its share of the bonds, so a formally empty shell has one too.", "Energies are from the Fermi level, and states are counted down to −12 eV, or −17 for W 5d. A shell may have gaps between its marks, so its centre is a mean and needn't be a level. Weight in a distant band can pull a mark far out, and the centre too.", "Densities of states are of both spins, and are converged to about 5%, except beside narrow peaks and in dips. Those at the Fermi level are averaged over about 0.1 eV, so beside a steep edge they take in its tail.", "The rest of the states lies in shells that aren't named, such as most elements' outer s, or in no orbital, as between the atoms. Most metals' empty p shells aren't projected on, so their neighbours' counts and shares take in part of that weight.", "These states are calculated without spin–orbit coupling, which would split W 5d."], "structure": {"cell": {"a": 4.516, "b": 4.17, "c": 6.77, "beta": 108.61}, "sites": [["W", "2e", 0.0601, 0.25, 0.3042], ["Ni", "2e", 0.2619, 0.25, 0.6915], ["Ni", "2e", 0.6673, 0.25, 0.5095], ["Ni", "2e", 0.8736, 0.25, 0.8975], ["Rh", "2e", 0.4634, 0.25, 0.1083]], "relaxed_in": "r²SCAN", "starting_structure": "a calculated one from the Alexandria database"}, "values": {"filled_shells": {"W 5d": {"electrons_per_atom": 5.0, "centre_eV": -3.56, "lower_mark_eV": -5.6, "upper_mark_eV": -1.0}, "Ni 3d": {"electrons_per_atom": 8.8, "centre_eV": -2.22, "lower_mark_eV": -4.3, "upper_mark_eV": -0.7}, "Rh 4d": {"electrons_per_atom": 8.3, "centre_eV": -3.31, "lower_mark_eV": -5.4, "upper_mark_eV": -0.7}}, "states_at_the_fermi_level_per_eV_per_atom": 0.8, "mean_states_per_eV_per_atom_in_ranges_from_the_fermi_level": {"−1.5 to 0 eV": 1.4, "−0.3 to 0 eV": 0.85, "0 to 0.3 eV": 0.89, "0 to 1.5 eV": 0.67}, "shares_at_the_fermi_level_percent": {"Ni 3d": 48, "Rh 4d": 22, "W 5d": 17, "the rest": 13}, "states_at_the_fermi_level_per_eV_per_atom_of_its_element": {"W 5d": 0.69, "Ni 3d": 0.64, "Rh 4d": 0.89}}, "ground_state": {"method": "r²SCAN", "program": "our DFT code", "energy_above_hull_meV_per_atom": 50, "magnetic_order": "none"}, "notes_on_the_results": {"notes": ["Within 1.5 eV of the Fermi level the density of states, per eV and atom and averaged over about 0.1 eV, is highest (1.97) at −1.40 eV. Within 1.5 eV of the Fermi level it is lowest (0.45) at +0.70 eV."]}, "run_times": {"this_property": ["Our DFT code, r²SCAN single point with density of states (10 atoms, 432 k-points, 2,400-point k-mesh for the density of states): 46 s on 16 vCPUs (AMD EPYC)."]}}